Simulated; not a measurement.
{"formula": "La2GeSb", "space_group": "Cmcm", "property": "Bader charges", "method": {"name": "r²SCAN+rVV10, with Bader's analysis of the density", "program": "our DFT code", "known_error": "In our tests on over 100 crystals, our DFT code's and VASP's mean charges of an element differed by 0.01 e in the median, and by about 0.3 e at most, in perchlorates, where our DFT code's match a calculation with all the electrons."}, "notes": ["Sites are numbered by element in the order of the structure's list, and are given only where an element's atoms differ by 0.05 e or more.", "A Bader charge is not an oxidation state: in a salt it's usually smaller, and in an alloy it also counts how the atoms share the space.", "Our own script averages the atoms' charges, and gives any maximum of the density on a bond between two like atoms of a non-metal or metalloid to those atoms.", "Electrons between the atoms, as in an electride, count as an atom's unless the density has a maximum there.", "The values leave out spin–orbit coupling."], "values": {"mean_charges_e": {"La": 1.45, "Ge": -1.26, "Sb": -1.64}, "charges_of_unlike_sites_e": {"La1": 1.39, "La2": 1.51}, "mean_basin_volumes_Å3": {"La": 25.0, "Ge": 32.1, "Sb": 42.5}}, "structure": {"cell": {"a": 4.654, "b": 24.632, "c": 4.347}, "sites": [["La", "4c", 0, 0.0608, 0.25], ["La", "4c", 0, 0.3183, 0.25], ["Ge", "4c", 0, 0.4623, 0.25], ["Sb", "4c", 0, 0.1876, 0.25]], "relaxed_in": "r²SCAN+rVV10", "starting_structure": "a calculated one from the Alexandria database"}, "ground_state": {"method": "r²SCAN+rVV10", "program": "our DFT code", "energy_above_hull_meV_per_atom": 73, "magnetic_order": "none"}, "run_times": {"this_property": ["Our DFT code, r²SCAN+rVV10 single point with Bader charges (8 atoms, 336 k-points): 40 s on 4 vCPUs (Intel Xeon)."]}}